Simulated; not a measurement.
{"formula": "Ag2BeSiS4", "space_group": "I-4", "property": "point defect", "of": {"defect": "Li on Be's site"}, "method": {"name": "r²SCAN supercell at one k-point, searched from several starting structures in PBEsol, corrected for its size, and set against HSE06's band edges", "program": "VASP 6.6.1, with our DFT code for the band edges and the permittivity, and pydefect 0.10.1 for the correction", "known_error": "Twenty-four acceptors' levels were 0.26 eV from measured ones on average, and mostly too deep; formation energies were 0.5 eV off for Schottky and Frenkel pairs, nearly all in halides, and a like calculation of neutral oxygen vacancies was 0.8 eV off."}, "notes": ["Charges from +3 to −1 were calculated, in a supercell of 48 atoms whose images lie 10.1 Å apart. There, at one mean-value k-point, away from Γ, VASP relaxed 16 defect structures with PBEsol, and then, with r²SCAN, the best at each charge that the defect held. A relaxation stops, often at its first step in the second functional, once it is predicted to gain under 4 meV more in the first or 8 meV in the second, and that gain is counted. One that runs out of steps may have up to 50 meV left. The size correction (after Kumagai and Oba) uses a static permittivity of 8.1 to 8.6 by axis.", "The remaining notes are on the crystal's structure and ground state.", "r²SCAN puts Cu's and Ag's filled d levels too high, so such a compound's gap is typically 0.6 to 1.1 eV too narrow, and can close."], "caution": "Some of these results are doubtful; see the notes after them.", "structure": {"cell": {"a": 5.63, "c": 9.646}, "sites": [["Ag", "2a", 0, 0, 0], ["Ag", "2c", 0, 0.5, 0.25], ["Be", "2b", 0, 0, 0.5], ["Si", "2d", 0, 0.5, 0.75], ["S", "8g", 0.1858, 0.25, 0.6232]], "relaxed_in": "r²SCAN", "starting_structure": "a calculated one from the Alexandria database"}, "values": {"host_band_gap_eV": 3.38, "stable_charges": [0, -1], "transition_levels": [{"charges": "0/-1", "above_valence_band_eV": 0.21, "below_conduction_band_eV": 3.17, "kind": "probably a shallow acceptor"}], "formation_energy_with_fermi_level_at_valence_band_top_eV": {"0": 1.18, "-1": 1.39}, "formation_energy_with_fermi_level_in_mid_gap_eV": -0.3, "growth_for_these_energies": {"favours_the_defect": "most", "chemical_potentials_from_elements_at_0_K_eV": {"Li": -2.52, "Be": -2.46}, "in_equilibrium_with": ["elemental S", "solid SiS₂ from the Materials Project", "solid Ag₁₀Si₃S₁₁ from the Materials Project", "solid Li₂BeSiS₄ from Alexandria"]}, "unpaired_electrons": {"0": 1, "-1": 0}}, "ground_state": {"method": "r²SCAN", "program": "our DFT code", "energy_above_hull_meV_per_atom": 0, "magnetic_order": "none"}, "notes_on_the_results": {"notes": ["Aligned by the mean electrostatic potential, HSE06's valence-band top lies 0.54 eV below r²SCAN's, and its conduction-band bottom 0.16 eV above r²SCAN's, whose gap is 2.68 eV with the supercell's settings. Unless it is said below, a deep level stays put while those edges move, so its depth changes by that edge's shift.", "At a charge of 0 the hole has a wide orbital made of the band's own states, so that hole's energy is counted from the valence-band top, and moves with it from r²SCAN to HSE06.", "At a charge of −1, it has 4 S at 2.31 Å, where Be had 4 S at 2.12 Å. At a charge of 0, with one unpaired electron and 48% of the atoms' spin on three Ag and five S, it has 4 S at 2.31 Å, where Be had 4 S at 2.12 Å.", "The following capture's numbers are only for information, and aren't settled, since a carrier has a wide orbital, which so small a cell confines. At a charge of 0 the defect can capture an electron from the conduction-band bottom, which frees 3.17 eV. The atoms then move, by 1.4 amu^½ Å in mass-weighted distance, and give 0.11 eV to phonons, so the emission peaks at 3.06 eV. Of that relaxation, 0.08 eV is the correction for the cell's size, mostly for the ions' polarisation beyond it. The motion and its forces are only those within the cell. They relax too little within the cell for the phonons' energy to be told from noise, but by a classical estimate the band is 0.18 eV wide at half its height at 300 K. As it came, that energy is 42 meV, for a Huang–Rhys factor of 2.7, which is only for information. The two states' parabolas cross 20.6 eV up, which is the classical barrier to capture without light. Any error in HSE06's gap passes into these energies.", "These further numbers aren't settled. At a charge of 0 the search for a trapped hole found one that is bound by 0.51 eV, but only 21% of it lies on its leading atom. The distortion that traps the hole costs 0.35 eV, so that its light would peak at 2.52 eV.", "With the Fermi level at the valence-band top, the formation energy is 2.74 eV at a charge of +3 and 1.91 eV at +2. By these runs those charges are never stable, and in a larger cell the defect may not keep them.", "With the Fermi level less than 1.99 eV below the conduction-band bottom its energy is below zero, so it would form until it had pushed the Fermi level back.", "The level (0/−1) is probably shallow, since nearly all of its depth is the correction for the cell's size. Only the nearest neighbours are listed, so longer bonds may be left out. HSE06 often makes so wide a gap too narrow, by a few tenths of an eV or, in the widest, by over 2 eV, so levels may lie further from one edge or both than is given, and one just inside the true gap may be missed. The edges' error also passes into the formation energies of charged states, and of those with a shallow or localised carrier."]}, "run_times": {"this_property": ["Our DFT code, r²SCAN single point (8 atoms, 4×4×4 k-mesh): 11 s on 4 vCPUs (AMD EPYC 7R43).", "Our DFT code, HSE06 single point with band energies (8 atoms, 4×4×4 k-mesh, bands at 1 k-point): 13 s on 16 vCPUs (AMD EPYC).", "Our DFT code, r²SCAN single point with band energies (8 atoms, 5×5×5 k-mesh, bands at 4 k-points): 7 s on 4 vCPUs (Intel Xeon 6975P-C).", "Our DFT code, r²SCAN DFPT Γ-point phonons, permittivity and Born charges with their ground state (8 atoms, 5×5×5 k-mesh, further k-points of its own for the field's response): 87 s on 4 vCPUs (Intel Xeon Platinum 8488C).", "pydefect, finite-size charge corrections, 23 runs: 2 to 3 s each on 4 vCPUs (AMD EPYC), summing to 48 s.", "Its runs, timed or not, include those on the perfect crystal, and any on an element, but not those behind its hull of competing phases."]}}